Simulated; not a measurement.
{"material": "amorphous Ta₅₃Nb₄₇ oxide", "family": "amorphous high-κ oxides", "design": {"base": "Ta", "second": "Nb", "second_percent": 47, "third": null, "third_percent": 0, "fourth": null, "fourth_percent": 0, "nitrogen": 0}, "nominal_atomic_percent": {"Nb": 13.43, "O": 71.43, "Ta": 15.14}, "method": "One cell of this glass, which learned potentials quenched from the melt and DFT then relaxed. One cell's values scatter about the glass's. Springs kept the hot anions from pairing. So fast a quench leaves more disorder than a real glass has, and the composition may really crystallise or unmix. VASP then calculated the cells in r²SCAN+rVV10 at one k-point, without spin. A learned potential proposes how the ions follow a strain or a field, and directions in which it slides are pinned. That can leave one cell's modulus a fifth too high. The moduli are Voigt's averages, an upper bound. Neighbours are counted within 1.32 times the cation's usual distance to its three nearest anions, and their means are over the cations. The mean bond length averages each kind of bond's median. The formation energy is from the elements' crystals and molecules, with no correction. The electrons' responses are plain r²SCAN's. The spectrum is of independent electrons on a finer mesh, with the empty bands raised by HSE06's shift. Tauc's line is fitted where α is 30,000 to 200,000 per cm, and no gap is given where it ends well below the cells' lowest transitions. The index is at 633 nm, from ε∞ in a finite field, with that spectrum's dispersion.", "check_against_measurements": {"summary": "Against measurements on dense films and bulk glasses of oxides and oxynitrides, this method's mean error, and its root-mean-square error in a change, were: density 1% low and 5% (45 cases); Young's modulus 18% low and 21% (29 cases); index 1% high and 3% (34 cases); dielectric constant κ 3% low and 37% (76 cases); Tauc gap 13% low and 23% (31 cases, and 1 with no value). Over amorphous materials of all sorts, they were 1% high and 2% for 50 bond lengths, and 1% high and 13% for 53 coordination numbers. No formation energy or thermal conductivity was compared.", "properties": {"density": {"bar": "met", "least_change_taken_as_resolved": "12%"}, "Young's modulus": {"bar": "missed, with an error in a change of 21% (23% among films), against a bar of 11% and 64% for predicting no change", "least_change_taken_as_resolved": "26%"}, "refractive index": {"bar": "missed, with an error in a change of 4.1% among films, against a bar of 3.5% and 19% for predicting no change", "least_change_taken_as_resolved": "7%"}, "dielectric constant κ": {"bar": "missed, with an error in a change of 37% (45% among films), against a bar of 15% and 90% for predicting no change", "least_change_taken_as_resolved": "57%"}, "Tauc gap": {"bar": "missed, with an error in a change of 23%, against a bar of 9% and 39% for predicting no change", "least_change_taken_as_resolved": "26%"}, "mean bond length": {"bar": "missed, with an error in a change of 2.7% among films, against a bar of 2% and 22% for predicting no change", "least_change_taken_as_resolved": "4%"}, "mean coordination number": {"bar": "missed, with an error in a change of 13% (15% among films), against a bar of 10% and 69% for predicting no change", "least_change_taken_as_resolved": "17%"}}}, "atoms_in_the_cell": {"Nb": 13, "O": 70, "Ta": 15}, "density_g_per_cm3": 5.32, "youngs_modulus_gpa": 64.575, "mean_coordination": 5.5, "mean_bond_length_angstrom": 1.955, "formation_energy_ev_per_atom": -2.899, "bulk_modulus_gpa": 44.987, "shear_modulus_gpa": 25.609, "failures": [], "structure_from_the_learned_potential": {"cubic_cell_side_angstrom": 11.639, "positions_angstrom": {"Nb": [[2.245, 11.554, 3.223], [3.806, 8.36, 4.211], [5.841, 3.751, 3.918], [7.444, 9.298, 4.351], [10.823, 6.557, 0.838], [2.212, 2.267, 0.27], [6.764, 3.657, 9.164], [10.0, 4.222, 9.74], [9.132, 1.234, 9.941], [5.126, 6.375, 10.929], [5.505, 0.949, 11.064], [10.803, 1.316, 4.648], [3.55, 7.288, 7.412]], "O": [[7.593, 4.198, 5.614], [2.35, 3.56, 1.586], [10.35, 3.82, 6.505], [6.136, 4.982, 7.86], [7.291, 8.527, 2.427], [3.113, 5.658, 6.507], [0.366, 6.372, 6.094], [10.15, 8.442, 6.795], [9.948, 11.324, 10.66], [5.606, 9.036, 4.678], [7.279, 10.96, 3.498], [5.287, 7.195, 6.59], [10.815, 3.259, 3.912], [5.218, 4.992, 5.238], [9.065, 6.392, 1.824], [2.342, 6.574, 8.811], [1.389, 4.633, 3.798], [4.349, 11.627, 3.378], [3.623, 1.248, 11.09], [6.96, 2.499, 7.633], [0.053, 4.92, 9.167], [9.373, 8.688, 4.083], [7.468, 9.134, 11.392], [7.262, 6.879, 4.427], [2.427, 0.35, 5.065], [1.429, 3.778, 6.046], [3.413, 6.56, 3.987], [6.344, 1.931, 3.921], [6.971, 4.654, 2.731], [2.671, 9.643, 3.585], [11.264, 4.769, 1.623], [2.65, 0.867, 1.714], [0.717, 10.65, 2.359], [5.833, 1.675, 1.202], [5.811, 10.862, 1.099], [11.307, 7.859, 2.027], [5.113, 10.972, 10.062], [0.832, 6.32, 11.437], [6.34, 5.08, 10.493], [10.595, 2.518, 10.272], [8.702, 4.331, 8.296], [0.789, 1.524, 3.445], [7.949, 9.827, 6.095], [6.161, 6.767, 1.016], [3.511, 5.62, 11.111], [10.225, 5.961, 4.435], [4.603, 8.542, 2.331], [2.946, 8.31, 5.989], [9.019, 1.724, 5.324], [9.71, 9.958, 1.388], [4.981, 7.133, 9.19], [7.989, 6.972, 7.234], [3.646, 9.149, 8.316], [2.686, 1.55, 7.807], [9.222, 1.415, 8.127], [8.211, 3.06, 10.31], [9.185, 9.317, 9.196], [10.401, 11.269, 3.987], [0.412, 2.15, 0.871], [4.843, 8.474, 11.209], [9.739, 5.378, 11.077], [2.037, 3.538, 10.462], [0.175, 1.29, 6.14], [10.228, 7.973, 11.265], [5.534, 2.497, 9.946], [0.267, 8.775, 4.368], [4.24, 4.018, 3.178], [6.638, 9.21, 8.327], [3.655, 2.92, 5.364], [7.401, 0.643, 10.532]], "Ta": [[10.868, 9.674, 2.873], [1.676, 5.383, 10.086], [5.924, 0.489, 2.729], [3.089, 4.704, 4.891], [9.257, 9.555, 11.162], [8.579, 2.927, 6.703], [11.456, 4.702, 5.312], [5.902, 8.986, 1.128], [5.116, 9.247, 9.374], [2.173, 1.893, 6.196], [0.551, 3.375, 2.406], [10.788, 7.628, 5.244], [8.412, 8.768, 7.613], [7.424, 6.5, 2.528], [6.651, 5.901, 6.335]]}}, "structure_relaxed_by_dft": {"cubic_cell_side_angstrom": 11.631, "positions_angstrom": {"Nb": [[2.253, 11.546, 3.226], [3.792, 8.355, 4.177], [5.848, 3.748, 3.951], [7.425, 9.257, 4.356], [10.815, 6.549, 0.83], [2.209, 2.263, 0.272], [6.755, 3.647, 9.153], [9.994, 4.215, 9.699], [9.162, 1.239, 9.939], [5.128, 6.358, 10.924], [5.535, 0.919, 11.098], [10.806, 1.32, 4.654], [3.538, 7.294, 7.383]], "O": [[7.55, 4.198, 5.614], [2.344, 3.558, 1.586], [10.326, 3.82, 6.511], [6.078, 4.959, 7.851], [7.287, 8.521, 2.424], [3.092, 5.668, 6.481], [0.381, 6.367, 6.079], [10.148, 8.437, 6.803], [9.978, 11.325, 10.666], [5.585, 9.017, 4.675], [7.273, 10.923, 3.49], [5.273, 7.194, 6.59], [10.797, 3.265, 3.909], [5.194, 5.024, 5.229], [9.053, 6.396, 1.796], [2.359, 6.562, 8.804], [1.367, 4.647, 3.78], [4.35, 11.613, 3.386], [3.668, 1.271, 11.128], [6.926, 2.494, 7.608], [0.067, 4.882, 9.135], [9.377, 8.677, 4.081], [7.454, 9.134, 11.394], [7.257, 6.914, 4.437], [2.436, 0.344, 5.066], [1.421, 3.77, 6.018], [3.374, 6.548, 3.964], [6.335, 1.924, 3.966], [6.978, 4.65, 2.758], [2.654, 9.632, 3.553], [11.246, 4.779, 1.628], [2.639, 0.867, 1.712], [0.707, 10.661, 2.363], [5.878, 1.685, 1.23], [5.78, 10.873, 1.101], [11.311, 7.86, 2.014], [5.125, 10.944, 10.093], [0.82, 6.305, 11.405], [6.359, 5.084, 10.471], [10.609, 2.519, 10.282], [8.653, 4.342, 8.276], [0.795, 1.544, 3.456], [7.937, 9.818, 6.088], [6.163, 6.759, 1.019], [3.515, 5.585, 11.088], [10.199, 5.965, 4.446], [4.607, 8.529, 2.33], [2.93, 8.309, 5.956], [9.018, 1.734, 5.308], [9.693, 9.954, 1.401], [4.98, 7.127, 9.188], [7.967, 6.962, 7.253], [3.642, 9.151, 8.291], [2.699, 1.577, 7.813], [9.23, 1.464, 8.109], [8.234, 3.056, 10.291], [9.165, 9.34, 9.192], [10.403, 11.26, 4.004], [0.405, 2.155, 0.883], [4.83, 8.448, 11.212], [9.75, 5.395, 11.02], [2.03, 3.51, 10.452], [0.185, 1.287, 6.148], [10.219, 7.988, 11.262], [5.571, 2.465, 9.955], [0.287, 8.78, 4.368], [4.25, 4.013, 3.184], [6.631, 9.201, 8.326], [3.66, 2.924, 5.355], [7.439, 0.642, 10.551]], "Ta": [[10.861, 9.669, 2.882], [1.683, 5.364, 10.066], [5.936, 0.493, 2.755], [3.076, 4.716, 4.858], [9.254, 9.569, 11.162], [8.567, 2.9, 6.714], [11.432, 4.695, 5.299], [5.906, 8.991, 1.115], [5.103, 9.223, 9.369], [2.184, 1.898, 6.193], [0.545, 3.373, 2.404], [10.794, 7.632, 5.249], [8.404, 8.765, 7.612], [7.416, 6.496, 2.525], [6.643, 5.883, 6.343]]}}, "run_times": ["melt and quench on the learned potential PET-MAD-S 1.6, 6 runs (98 atoms): 6,275 to 8,030 s each on 4 vCPUs (AMD EPYC).", "r²SCAN+rVV10 relaxation in VASP, 6 runs (98 atoms): 383 to 1,455 s each on 16 vCPUs (AMD EPYC, Intel Xeon).", "r²SCAN response to a field in VASP, 4 runs (98 atoms): 1,919 to 2,686 s each on 16 vCPUs (AMD EPYC, Intel Xeon).", "r²SCAN+rVV10 force constants in VASP, 4 runs (98 atoms): 536 to 1,220 s each on 16 vCPUs (AMD EPYC, Intel Xeon).", "r²SCAN+rVV10 elastic constants in VASP, 6 runs (98 atoms): 798 to 1,574 s each on 16 vCPUs (AMD EPYC, Intel Xeon).", "HSE06 levels in VASP, 4 runs (98 atoms): 212 to 529 s each on 16 vCPUs (AMD EPYC, Intel Xeon).", "r²SCAN optical spectrum in VASP, 4 runs (98 atoms): 709 to 977 s each on 16 vCPUs (AMD EPYC).", "r²SCAN response to a field in VASP (again, by damped steps, as the Born charges had missed their sum rule) (98 atoms): 2,412 s on 16 vCPUs (Intel Xeon)."]}